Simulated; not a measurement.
{"formula": "Y2NiCoO6", "space_group": "P2_1/c", "property": "relaxed structure and formation energy", "method": {"name": "r²SCAN+U (U = 2.4 eV on Ni and 2.3 eV on Co)", "program": "dft", "known_error": "On oxides and halides with a U in our tests, it missed measured formation enthalpies by 0.03 eV per atom and volumes by 1% on average. Its competing phases and elements may have used any of our builds. Put on one zero, their energies agreed within 0.13 meV per atom in nine of ten, but about one magnetic run in fifty ended in another state."}, "notes": ["A learned potential took the relaxation's first steps, and DFT finished it. No distortion of lower symmetry was looked for, except any that an order of spins or orbitals brings, so the crystal may be unstable against one.", "The energies of the metals with a U, and of O₂, F₂ and Cl₂, each have a shift that is fitted to measured formation enthalpies.", "A label such as O1 counts that element's sites, in the structure's order.", "The formation energy is relative to hcp Y (ferromagnetic in r²SCAN, unlike the real metal; the moments lower that metal by about 40 meV per Y atom), Ni's fitted energy, Co's fitted energy and O₂'s fitted energy.", "In our tests on oxides, the gap in r²SCAN with a U missed measured ones by 0.5 eV on average, and was about as often too wide as too narrow.", "r²SCAN+U can choose the wrong magnetic order, or give one to a crystal that really has none."], "caution": "Some of these results are doubtful; see the notes after them.", "structure": {"cell": {"a": 5.192, "b": 5.53, "c": 9.048, "beta": 124.8}, "sites": [["Y", "4e", 0.23, 0.0719, 0.7493], ["Ni", "2a", 0, 0, 0], ["Co", "2d", 0.5, 0, 0.5], ["O", "4e", 0.1529, 0.1886, 0.4501], ["O", "4e", 0.2617, 0.7064, 0.4465], ["O", "4e", 0.3597, 0.0315, 0.2582]], "relaxed_in": "r²SCAN+U (U = 2.4 eV on Ni and 2.3 eV on Co)", "before_relaxation": {"source": "a calculated one from the Alexandria database", "space_group": "P2_1/c", "cell": {"a": 5.24, "b": 5.58, "c": 9.136, "beta": 124.86}, "sites": [["Y", "4e", 0.2293, 0.0722, 0.7492], ["Ni", "2a", 0, 0, 0], ["Co", "2d", 0.5, 0, 0.5], ["O", "4e", 0.1528, 0.1883, 0.4492], ["O", "4e", 0.2619, 0.7073, 0.4455], ["O", "4e", 0.3623, 0.0326, 0.2592]]}}, "values": {"formation_energy_eV_per_atom": -2.558, "energy_above_hull_meV_per_atom": 0, "band_gap_eV": 0.94, "gap_is_direct": false, "least_direct_gap_eV": 1.17, "density_g_per_cm3": 6.09, "volume_Å3_per_atom": 10.67, "magnetic_order": "ferromagnetic", "kind_of_order_is_decided_in_this_method": true, "net_moment_μB_per_formula_unit": 3.0, "dimensions_of_bonding": 3, "is_polar": false, "nearest_neighbours_Å": {"Co–O": 1.88, "Ni–O": 2.0, "Y–O": 2.24}, "neighbours": {"Y": "8 O at 2.24 to 2.61 Å [1 more O at 3.08 Å]", "Ni": "6 O (2 at 2.00, 2 at 2.03 and 2 at 2.05 Å) [NiO₆ octahedron]", "Co": "6 O (2 at 1.88, 2 at 1.90 and 2 at 1.93 Å) [CoO₆ octahedron]", "O1": "1 Co at 1.90 Å, 1 Ni at 2.05 Å and 3 Y (1 at 2.28, 1 at 2.46 and 1 at 2.58 Å)", "O2": "1 Co at 1.93 Å, 1 Ni at 2.03 Å (Co–O–Ni 146°) and 3 Y (1 at 2.29, 1 at 2.45 and 1 at 2.61 Å)", "O3": "1 Co at 1.88 Å, 1 Ni at 2.00 Å (Co–O–Ni 147°) and 2 Y at 2.24 and 2.28 Å"}, "shortest_distances_of_other_pairs_Å": {"Y–Ni": 3.01, "Y–Co": 3.01, "Y–Y": 3.66, "Ni–Co": 3.71}, "lowest_mixture_of_other_formulas": [{"formula": "YCoO3", "space_group": "P2_1/m", "share_of_atoms": 0.5, "formation_energy_eV_per_atom": -2.606, "structure_is_from": "our own calculations"}, {"formula": "YNiO3", "space_group": "Pnma", "share_of_atoms": 0.5, "formation_energy_eV_per_atom": -2.508, "structure_is_from": "the Materials Project"}], "energy_above_that_mixture_meV_per_atom": -1}, "notes_on_the_results": {"notes": ["The hull is built from a list of measured and predicted phases of these elements, in the same method. Most of those were relaxed by a learned potential and then loosely by DFT, which in a few left the potential's cell as it was. Where a further search of such a phase's structure and magnetic order ended lower and lowers the hull, that result counts.", "Through its 8 O, Y shares faces with 1 Ni and 1 Co, edges with 4 Y, 2 Ni and 2 Co, and corners with 6 Y, 1 Ni and 1 Co. Through its 6 O, Ni shares faces with 2 Y, edges with 4 Y, and corners with 2 Y and 6 Co. Through its 6 O, Co shares faces with 2 Y, edges with 4 Y, and corners with 2 Y and 6 Ni.", "Learned potentials relaxed some other structures of this formula and put them higher, and DFT didn't calculate them, so one may still be lower. The nearest is in space group R-3, and is estimated to lie about 50 meV per atom higher.", "The relaxed crystal is itself among the listed phases, one built by analogy with a form of Sm₂NiCoO₆.", "Occupations of the d shells' natural orbitals, out of 1 for each spin, with U = 2.3 eV on Co and 2.4 eV on Ni: Ni, majority 1.00 × 2, 0.99, 0.96, 0.95 and minority 0.99 × 3, 0.19, 0.17; Co, majority 1.00 × 3, 0.63, 0.62 and minority 0.99 × 2, 0.36, 0.31, 0.17.", "The electrons with a U may settle in several states, and this is the lowest that a search found in this cell.", "The band gap is indirect, from the zone-boundary point k = (0.5, 0, 0) to a point near k = (0.42, 0.43, −0.42). Both edges of the gap belong to the majority spin. The least direct gap within one spin lies at the zone-boundary point k = (0, 0.5, 0.5). Here k is in the reciprocal axes of the conventional cell."]}, "run_times": {"relaxation_and_ground_state": ["The learned potential PET-OMat, first guess at the structure, which DFT may not use (20 atoms): 12 s on 4 vCPUs (AMD EPYC).", "r²SCAN+U single point, 16 runs (20 atoms): from 9 s (24 k-points, spin-polarised, light settings) to 75 s (48 k-points, spin-polarised, light settings) on 4 vCPUs (AMD EPYC), summing to 7.0 min.", "r²SCAN+U single point, 29 runs (spin-polarised): from 9 s (20 atoms, 48 k-points, light settings) to 4.3 min (80 atoms, 48 k-points) on 16 vCPUs (AMD EPYC), summing to 25 min.", "r²SCAN+U search for the lowest filling of the orbitals, 3 runs (20 atoms, 12 k-points, spin-polarised, light settings): 23 s to 5.0 min each on 4 vCPUs (AMD EPYC), summing to 9.5 min.", "r²SCAN+U single point, 4 runs (20 atoms, spin-polarised): from 53 s (36 k-points) to 5.8 min (48 k-points) on 4 vCPUs (AMD EPYC), summing to 9.4 min.", "r²SCAN+U single point, 2 runs (spin-polarised): 45 s (40 atoms, 24 k-points, light settings) and 2.8 min (20 atoms, 420 k-points) on 16 vCPUs (AMD EPYC).", "r²SCAN+U relaxation, 8 runs: from 16 s (20 atoms, 48 k-points, 7 steps) to 5.3 min (80 atoms, 12 k-points, spin-polarised, 14 steps) on 16 vCPUs (AMD EPYC), summing to 10 min.", "r²SCAN+U single point with band energies, 2 runs (20 atoms, 192 k-points, spin-polarised): 29 s (bands at 85 k-points) and 43 s (bands at 200 k-points) on 16 vCPUs (AMD EPYC).", "Together these used 12 vCPU-hours."]}}